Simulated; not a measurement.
{"formula": "LaYBi", "space_group": "I4/mmm", "property": "a calculation that gave no result", "of": {"calculation": "the spins' linear response", "settings": {"transition": "Curie", "functional": "r2SCAN"}}, "method": {"name": "the spins' linear response, for the crystal as relaxed in r²SCAN+rVV10", "program": "dft"}, "caution": "The crystal's structure or ground state is in some doubt; see the notes after the results.", "structure": {"cell": {"a": 4.51, "c": 17.997}, "sites": [["La", "4c", 0, 0.5, 0], ["Y", "4e", 0, 0, 0.1796], ["Bi", "4e", 0, 0, 0.3544]], "relaxed_in": "r²SCAN+rVV10", "starting_structure": "a calculated one from the Alexandria database"}, "ground_state": {"method": "r²SCAN+rVV10", "program": "dft", "energy_above_hull_meV_per_atom": 34, "magnetic_order": "ferromagnetic"}, "notes_on_the_results": {"notes": ["The calculation in r²SCAN gave no ordering temperature. In this calculation the moments die, so there is nothing to couple.", "The remaining notes are on the crystal's structure and ground state.", "Another structure of this formula, one from Alexandria in space group P4/nmm, lies 31 meV per atom below the crystal.", "DFT often gives a metal weak moments that the real one lacks, so this one's may not be real."]}, "run_times": {"this_calculation": ["r²SCAN single point (6 atoms, 72 k-points, spin-polarised, light settings): 12 s on 4 vCPUs (Intel Xeon)."]}}